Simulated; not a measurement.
{"series": "Core levels of H-ended Ge", "what_changes": "the face", "about": "These values are gathered from the members' own records, and the series may have further members that aren't given here. A pair of members is compared in the methods that have both. The methods disagree on it if two put it in opposite orders, each by more than any stated margin, and it's otherwise too close to tell if one is within that margin. Signs are counted likewise. A percentage is null where the mean size is within the margin. Agreement between methods doesn't show that they're right.", "quantities": [{"quantity": "shift from the substrate's own line, of a top atom of the substrate's cation, metal or semiconductor, in eV", "methods_and_checks": ["Plane-wave PAW DFT in VASP 6.6.1, as the difference of total energies with and without a core hole, corrected on a surface for the hole's periodic images. Each functional takes the same structure, which r²SCAN+rVV10 in our DFT code relaxed, mostly from a learned potential's proposal. Each element's binding energies are tied to one measured line, so the functionals' agreement on their size shows little, and it's their changes between members that test them. The runs have a frozen core, and on our test molecules r²SCAN's 2p shifts of Al, Si, P and S were on average 6 to 7% larger than all-electron PySCF's, by up to 0.6 eV, and some metals' were off by as large a share or more. A small shift whose initial- and final-state parts nearly cancel can be off by a larger one. A member with unlike atoms of an element gives the sort that its note names. Unless the quantity names an element, that atom can be of another element from one member to the next, as the one that binds comes first. Outside metals each face has its own zero, its vacuum level, so a change of binding energy between faces includes that of their potentials, and spectra wouldn't show it as it stands. Members can differ in their site and coverage, and their own records have the known errors."], "members": [{"member": "Ge(100)-(2×1), with one H on each dimer atom", "note": "3d5/2 of Ge bonded to H and 3 Ge", "r²SCAN": 0.15, "HSE06": 0.15, "PBEsol": 0.12}, {"member": "Ge(110), with one H on each top Ge atom", "note": "3d5/2 of Ge bonded to H and 3 Ge", "r²SCAN": 0.23, "HSE06": 0.21, "PBEsol": 0.2}, {"member": "Ge(111), with one H on each top Ge atom", "note": "3d5/2 of Ge bonded to H and 3 Ge", "r²SCAN": 0.17, "HSE06": 0.16, "PBEsol": 0.14}], "agreement": {"margin": 0.1, "all methods": {"on_each_member's_sign": {"agree": 3, "disagree": 0}, "on_each_pair's_order": {"agree": 0, "disagree": 0, "too_close_to_tell": 3}}, "HSE06 against r²SCAN": {"on_each_member's_sign": {"agree": 3, "disagree": 0}, "on_each_pair's_order": {"agree": 0, "disagree": 0, "too_close_to_tell": 3}, "mean_difference": -0.01, "mean_absolute_difference_as_percent_of_the_mean_size": 5.5, "mean_absolute_difference_in_changes_between_members_as_percent_of_their_mean_size": null}, "PBEsol against r²SCAN": {"on_each_member's_sign": {"agree": 3, "disagree": 0}, "on_each_pair's_order": {"agree": 0, "disagree": 0, "too_close_to_tell": 3}, "mean_difference": -0.03, "mean_absolute_difference_as_percent_of_the_mean_size": 16.4, "mean_absolute_difference_in_changes_between_members_as_percent_of_their_mean_size": null}}}]}